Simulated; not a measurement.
{"formula": "NaCeAgSe3", "space_group": "P2_1/m", "property": "orbital make-up of the electronic states", "method": {"name": "r²SCAN+rVV10, with Löwdin's projections of the states", "program": "our DFT code", "known_error": "In our tests on 61 crystals, our DFT code and VASP agreed within 0.05 eV on a centre and 1 point on a share nine times in ten, but another choice of orbitals often changes a share by 10 to 60% of itself, and typically moves a centre by 0.1 eV, or by 0.3 for an early metal's d and 0.7 for a metal's p."}, "notes": ["Our DFT code projects the states on free atoms' orbitals, made orthogonal by Löwdin's method, and our own script averages over energy, so counts and shares are approximate.", "A shell's centre is the mean energy of the middle 80% of its filled states, over all its element's atoms, and its marks are the means around their 10% and 90% points. Its count includes its share of the bonds, so a formally empty shell has one too.", "Energies are from the valence-band top, and states are counted down to −12 eV, or −17 for Ce 5d and Se 4p. A shell may have gaps between its marks, so its centre is a mean and needn't be a level. Weight in a distant band can pull a mark far out, and the centre too.", "The shares of the highest filled and the lowest empty state are means over any states that are degenerate with them. Those within 0.3 eV can differ, since a flatter band nearby can outweigh that state.", "The rest of the states lies in shells that aren't named, such as most elements' outer s, or in no orbital, as between the atoms. Most metals' empty p shells aren't projected on, so their neighbours' counts and shares take in part of that weight.", "The d shell of Ce is wide enough to take in part of the neighbours' states, so its weight in the filled states can be too high.", "These states are calculated without spin–orbit coupling, which would split Ce 4f and Se 4p.", "The remaining notes are on the crystal's structure and ground state.", "r²SCAN leaves the 4f electron of trivalent Ce at the Fermi level, which can make an insulator a metal. A partly filled 4f shell has several states in r²SCAN, and a calculation can end in one that is up to 0.1 eV per atom above the lowest.", "r²SCAN+rVV10 puts Cu's and Ag's filled d levels too high, so such a compound's gap is typically 0.6 to 1.1 eV too narrow, and can close."], "caution": "The crystal's structure or ground state is in some doubt; see the notes after the results.", "structure": {"cell": {"a": 7.665, "b": 4.202, "c": 9.766, "beta": 103.32}, "sites": [["Na", "2e", 0.2635, 0.25, 0.3062], ["Ag", "2e", 0.0844, 0.25, 0.5867], ["Ce", "2e", 0.6989, 0.25, 0.1595], ["Se", "2e", 0.0549, 0.25, 0.848], ["Se", "2e", 0.5652, 0.25, 0.8556], ["Se", "2e", 0.7163, 0.25, 0.4532]], "relaxed_in": "r²SCAN+rVV10", "starting_structure": "a calculated one from the Alexandria database"}, "values": {"filled_shells": {"Ag 4d": {"electrons_per_atom": 9.8, "centre_eV": -4.09, "lower_mark_eV": -4.9, "upper_mark_eV": -2.1}, "Ce 5d": {"electrons_per_atom": 2.2, "centre_eV": null, "lower_mark_eV": null, "upper_mark_eV": -1.4}, "Ce 4f": {"electrons_per_atom": 1.0, "centre_eV": -1.23, "lower_mark_eV": -2.3, "upper_mark_eV": -0.7}, "Se 4p": {"electrons_per_atom": 4.6, "centre_eV": -2.23, "lower_mark_eV": -4.1, "upper_mark_eV": -0.9}}, "shares_within_0.3_eV_of_the_valence_band_top_percent": {"Se 4p": 64, "Ag 4d": 20, "Ce 4f": 11, "Ce 5d": 4, "the rest": 1}, "shares_within_0.3_eV_of_the_conduction_band_bottom_percent": {"Ce 4f": 96, "Se 4p": 2, "Ce 5d": 1, "the rest": 1}, "shares_of_the_highest_filled_state_percent": {"Se 4p": 62, "Ag 4d": 19, "Ce 4f": 16, "Ce 5d": 3, "the rest": 1}, "shares_of_the_lowest_empty_state_percent": {"Ce 4f": 99}}, "ground_state": {"method": "r²SCAN+rVV10", "program": "our DFT code", "energy_above_hull_meV_per_atom": 45, "magnetic_order": "none"}, "notes_on_the_results": {"notes": ["Part of Ce 5d lies far down, among the s bands, which pull its lower mark down to −11.3 eV, and can pull its centre too, which comes out at −3.46 eV, so neither is given as a value.", "The remaining notes are on the crystal's structure and ground state.", "The crystal's relaxation moved far from the starting structure.", "Its Ce comes out tetravalent, with no moment, which is doubtful in a compound without N, O, F or Cl: in our tests Ce was trivalent in all 30 such compounds that had a gap and a measured structure, though most of their formulas ask for that. So the real crystal, if it exists, may have moments on Ce, and then a narrower gap or none, whatever the method's usual error."]}, "run_times": {"this_property": ["Our DFT code, r²SCAN+rVV10 single point with density of states (12 atoms, 84 k-points, 624-point k-mesh for the density of states): 31 s on 16 vCPUs (AMD EPYC)."]}}